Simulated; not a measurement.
{"formula": "Mg2GeO4", "space_group": "Fd-3m", "property": "point defect", "of": {"defect": "interstitial H"}, "method": {"name": "HSE06 supercell at one k-point, with the atoms held where r²SCAN left them after a search in PBEsol, and corrected for its size", "program": "VASP 6.6.1, with our DFT code for the band gap and the permittivities, and pydefect 0.10.1 for the correction", "known_error": "This sort of defect wasn't checked systematically, but donors' levels deeper than 0.1 eV were 0.3 eV from measured ones on average, and anion vacancies' 0.5 eV."}, "notes": ["Charges from +1 to −1 were calculated, in a supercell of 84 atoms whose images lie 10.1 Å apart. There, at one mean-value k-point, away from Γ, VASP relaxed ten defect structures with PBEsol, and then, with r²SCAN, the best at each charge that the defect held. A relaxation stops, often at its first step in the second functional, once it is predicted to gain under 4 meV more in the first or 8 meV in the second, and that gain is counted. One that runs out of steps may have up to 50 meV left. The size correction (after Kumagai and Oba) uses a static permittivity of 8.0.", "Only its likeliest places were calculated, so a lower one may have been missed. Only the nearest neighbours are listed, so longer bonds may be left out.", "The remaining notes are on the crystal's structure and ground state.", "The measured crystal that matches it was made under high pressure, and may be only metastable at normal pressure.", "The gap in r²SCAN is typically 20 to 30% too narrow, by our tests."], "caution": "Some of these results are doubtful; see the notes after them.", "structure": {"origin_choice": 2, "cell": {"a": 8.248}, "sites": [["Mg", "16c", 0, 0, 0], ["Ge", "8b", 0.375, 0.375, 0.375], ["O", "32e", 0.2502, 0.2502, 0.2502]], "relaxed_in": "r²SCAN", "starting_structure": "a measured one from the Crystallography Open Database"}, "values": {"host_band_gap_eV": 5.22, "stable_charges": null, "transition_levels": [{"charges": "+1/-1", "above_valence_band_eV": null, "below_conduction_band_eV": null}]}, "ground_state": {"method": "r²SCAN", "program": "our DFT code", "energy_above_hull_meV_per_atom": 0, "magnetic_order": "none"}, "notes_on_the_results": {"notes": ["VASP then ran HSE06 on three of the defect's structures and on the perfect cell, with the atoms held. Those are the states that were stable in r²SCAN or might become so, and the hybrid hasn't tested any other charge. The valence-band top is the perfect cell's highest level, moved by r²SCAN's step from its k-point to the true top, and the gap of 5.2 eV is HSE06's by our DFT code.", "As the Fermi level rises through the gap, the defect's charge seems to go from +1 to −1. (+1/−1) isn't settled: at a charge of 0, the study in r²SCAN, with self-interaction taken out, traps its electron, and the hybrid binds it less than that study does, and by under 0.6 eV if at all, on a structure from that study. Whatever that state's energy, the charges +1 and −1 cross 4.45 eV above the valence-band top and 0.77 eV below the conduction-band bottom, so the donor level is at least that deep. The charge of −1 may not be stable at all, since the state at a charge of 0 may lie lower.", "Counting from the valence-band top, the study from r²SCAN's energies, in the same gap, has (+1/0) at 4.24 eV; (0/−1) unsettled at 4.48 eV. That study's energy at a charge of 0 isn't plain r²SCAN's, whose self-interaction tends to spread a carrier. The trapped electron's energy is taken from its orbital, as calculated in the same structure without that carrier. Not all of that study's levels are settled.", "At a charge of +1, it has 1 O at 1.01 Å. At a charge of −1, it has 2 Ge at 1.63 Å.", "With self-interaction taken out, the study in r²SCAN traps an electron 0.98 eV from the conduction-band bottom, at a charge of 0. Methods can differ by half an eV or more on such a carrier, even on one structure.", "These further numbers aren't settled. A state at a charge of 0 isn't counted, since a carrier is bound less than in r²SCAN with its self-interaction taken out. If it is counted, then by HSE06's own states, at +1, 0 and −1, the metastable (+1/0) lies 0.21 eV below the conduction-band bottom.", "HSE06 often makes so wide a gap too narrow, by a few tenths of an eV or, in the widest, by over 2 eV, so levels may lie further from one edge or both than is given, and one just inside the true gap may be missed.", "The remaining notes are on the crystal's structure and ground state.", "Learned potentials relaxed some other structures of this formula and put them higher, and DFT didn't calculate them, so one may still be lower."]}, "run_times": {"this_property": ["Our DFT code, r²SCAN single point (14 atoms, 4×4×4 k-mesh): 2 s on 4 vCPUs (AMD EPYC).", "Our DFT code, HSE06 single point (14 atoms, 4×4×4 k-mesh): 8 s on 16 vCPUs (AMD EPYC).", "Our DFT code, r²SCAN single point with band energies (14 atoms, 5×5×5 k-mesh, bands at 4 k-points): 2 s on 4 vCPUs (AMD EPYC).", "Our DFT code, r²SCAN DFPT Γ-point phonons, permittivity and Born charges with their ground state (14 atoms, 4×4×4 k-mesh, 4×4×4 k-mesh for the field's response in a reduced basis): 1.7 min on 16 vCPUs (Intel Xeon).", "pydefect, finite-size charge corrections, 17 runs: 2 to 3 s each on 4 vCPUs, summing to 36 s.", "Its runs, timed or not, include those on the perfect crystal, and the semilocal search for the defect's structures."]}}